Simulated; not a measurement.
{"formula": "GdO2", "space_group": "C2/m", "property": "surface energy and band edges", "of": {"face": "(0 0 1)", "termination": "O, with Gd at 0.55 Å beneath it as cut"}, "method": {"name": "r²SCAN on a slab, with HSE06 for the band edges that are marked so", "program": "dft", "known_error": "Magnets with a gap are untested, and on ten faces of other crystals ionisation energies were on average 0.8 eV too low in r²SCAN and 0.4 eV off in HSE06, and up to 1.7 and 1.1 too low."}, "notes": ["The slab was started in the crystal's magnetic order, and no other was tried at the face.", "The moments are sizes, for each element's outermost atoms, however deep those lie. Each is within a sphere whose radius is about 0.4 of its atom's shortest bond, so a change in that bond at the face changes the value by that alone.", "The cut breaks 15.6 Gd–O (2.34 Å) bonds per nm², for the two new faces together.", "The slab's atoms weren't shaken in DFT, so any distortion that orders the orbitals at the face may have been missed. In our tests with a U on six faces whose ions have a choice of orbitals, shaking lowered two surface energies, by 12 and 23%.", "The slab is bare and stoichiometric. A learned potential (PET-OMat, with Tb for Gd) chose its cut and starting positions, from which r²SCAN relaxed it, with its middle held. A reconstruction may have been missed.", "The remaining notes are on the crystal's structure and ground state.", "The gap in r²SCAN is typically 20 to 30% too narrow, by our tests.", "r²SCAN can choose the wrong magnetic order, or give one to a crystal that really has none."], "values": {"surface_energy_J_per_m2": 1.0, "ionisation_energy_eV": 5.69, "electron_affinity_eV": 1.77, "ionisation_energy_hse06_eV": 6.52, "electron_affinity_hse06_eV": 1.01, "gap_at_face_eV": 3.92, "tensile_surface_stress_averaged_over_directions_N_per_m": 3.5, "outer_atoms_move_out_from_slab_middle_A": {"O": -0.01}, "moment_within_spheres_of_topmost_atoms_μB": {"Gd": 6.86}, "their_moment_within_spheres_in_the_crystal_μB": {"Gd": 6.85}}, "structure": {"cell": {"a": 6.587, "b": 3.901, "c": 6.342, "beta": 97.88}, "sites": [["Gd", "4i", 0.1968, 0, 0.2301], ["O", "4i", 0.1507, 0, 0.8576], ["O", "4i", 0.4182, 0, 0.5698]], "relaxed_in": "r²SCAN", "starting_structure": "a guess, made by putting other elements into another crystal's structure, and relaxing or resizing it with learned potentials", "slab": {"atoms": 24, "thickness_A": 25.1, "surface_cell": {"a": 3.9, "b": 3.83, "gamma": 59.4}}}, "ground_state": {"method": "r²SCAN", "program": "dft", "energy_above_hull_meV_per_atom": 0, "magnetic_order": "antiferromagnetic"}, "run_times": {"this_property": ["The learned potential PET-OMat, first guess at the structure, which DFT may not use (6 atoms): 9 s on 4 vCPUs (AMD EPYC).", "The learned potential PET-OMat, screening and relaxations of candidate slabs, 3 runs (at most 96 atoms): from 34 s (1 face) to 2.6 min (12 faces) on 16 vCPUs (AMD EPYC), summing to 4.2 min.", "r²SCAN relaxation in a fixed cell, 6 runs (spin-polarised, cell with vacuum): from 20 s (18 atoms, 25 k-points, 5 steps) to 94 s (36 atoms, 15 k-points, 6 steps) on 16 vCPUs (AMD EPYC), summing to 5.2 min.", "r²SCAN single point, 6 runs (spin-polarised, cell with vacuum): from 18 s (18 atoms, 36 k-points) to 71 s (36 atoms, 24 k-points) on 16 vCPUs (AMD EPYC), summing to 4.0 min.", "r²SCAN single point, 6 runs (spin-polarised): from 10 s (6 atoms, 144 k-points) to 52 s (24 atoms, 8 k-points, cell with vacuum) on 4 vCPUs (AMD EPYC), summing to 2.9 min.", "r²SCAN single point with band energies, 3 runs (spin-polarised, cell with vacuum): from 58 s (24 atoms, 36 k-points, bands at 34 k-points) to 2.7 min (36 atoms, 24 k-points, bands at 35 k-points) on 16 vCPUs (AMD EPYC), summing to 6.4 min.", "r²SCAN single point with band energies, 2 runs (6 atoms, bands at 1 k-point, spin-polarised): 10 s (64 k-points) and 12 s (108 k-points) on 4 vCPUs (AMD EPYC).", "HSE06 single point with band energies (6 atoms, 64 k-points, bands at 10 k-points, spin-polarised): 23 s on 16 vCPUs (AMD EPYC).", "HSE06 single point, 3 runs (spin-polarised, cell with vacuum): from 5.4 min (18 atoms, 16 k-points) to 14 min (24 atoms, 8 k-points) on 16 vCPUs (AMD EPYC), summing to 33 min.", "Together these used 15 vCPU-hours.", "These runs were for 3 cuts of its faces together."]}}